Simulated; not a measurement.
{"formula": "K4Cu3MgF12", "space_group": "Cmmm", "property": "electric field gradients and quadrupole couplings", "method": {"name": "r²SCAN+U (U = 3 eV on Cu)", "program": "dft", "known_error": "In our tests on 74 crystals, none a known magnet or with a U, 83 quadrupole couplings lay typically 10% from the measured ones, but small ones can be far off, and in four salts with nearly degenerate d orbitals Fe's Mössbauer splittings were mostly 1.6 to 3 times too large."}, "notes": ["The gradients are for atoms at rest. Vzz is the tensor's principal value of largest size. A coupling is the size of eQVzz/h, for the isotope's tabulated quadrupole moment Q (Stone, IAEA, INDC(NDS)-0833, 2021). A site's number counts its element's sites in the structure's order.", "The gradients are those of the magnetic state, whose order, uneven filling of the orbitals or slight distortion can give a site a gradient or an asymmetry that the structure's symmetry forbids. Where it makes a site's atoms differ, the largest is given. An NQR line leaves out the hyperfine field of that order, which would split it.", "The remaining notes are on the crystal's structure and ground state.", "In our tests on five chlorides and bromides, the gap in r²SCAN with a U was up to 1.5 eV too narrow. We have tested no fluoride, whose gap may be several eV too narrow.", "r²SCAN+U can choose the wrong magnetic order, or give one to a crystal that really has none."], "caution": "The crystal's structure or ground state is in some doubt; see the notes after the results.", "values": {"sites": {"K": {"Vzz_1e21_V_per_m2": 0.48, "asymmetry": 0.28, "isotope": "39K", "quadrupole_coupling_size_MHz": 0.707, "highest_NQR_line_MHz": 0.358}, "Cu1": {"Vzz_1e21_V_per_m2": -27.7, "asymmetry": 0.39, "Vzz_axis": "along a", "isotope": "63Cu", "quadrupole_coupling_size_MHz": 148, "highest_NQR_line_MHz": 75.6}, "Cu2": {"Vzz_1e21_V_per_m2": 33.4, "asymmetry": 0.11, "Vzz_axis": "along c (towards a neighbouring F)", "isotope": "63Cu", "quadrupole_coupling_size_MHz": 178, "highest_NQR_line_MHz": 88.9}, "Mg": {"Vzz_1e21_V_per_m2": 0.77, "asymmetry": 0.61, "isotope": "25Mg", "quadrupole_coupling_size_MHz": 3.71, "highest_NQR_line_MHz": 1.05}, "F1": {"Vzz_1e21_V_per_m2": 3.98, "asymmetry": 0.07}, "F2": {"Vzz_1e21_V_per_m2": 13.0, "asymmetry": 0.06}, "F3": {"Vzz_1e21_V_per_m2": 9.09, "asymmetry": 0.01}, "F4": {"Vzz_1e21_V_per_m2": 4.73, "asymmetry": 0.06}, "F5": {"Vzz_1e21_V_per_m2": 14.8, "asymmetry": 0.01}, "F6": {"Vzz_1e21_V_per_m2": 7.1, "asymmetry": 0.02}, "F7": {"Vzz_1e21_V_per_m2": 11.9, "asymmetry": 0.05}}}, "structure": {"cell": {"a": 8.318, "b": 16.063, "c": 3.881}, "sites": [["K", "8p", 0.2527, 0.3772, 0], ["Cu", "2c", 0.5, 0, 0.5], ["Cu", "4j", 0, 0.2505, 0.5], ["Mg", "2d", 0, 0, 0.5], ["F", "2a", 0, 0, 0], ["F", "2b", 0.5, 0, 0], ["F", "4f", 0.25, 0.25, 0.5], ["F", "4h", 0.2373, 0, 0.5], ["F", "4i", 0, 0.2523, 0], ["F", "4j", 0, 0.1245, 0.5], ["F", "4j", 0, 0.3798, 0.5]], "relaxed_in": "r²SCAN+U (U = 3 eV on Cu)", "starting_structure": "a calculated one from the Materials Project"}, "ground_state": {"method": "r²SCAN+U", "program": "dft", "energy_above_hull_meV_per_atom": 24, "magnetic_order": "antiferromagnetic"}, "notes_on_the_results": {"notes": ["By Löwdin's projections, Cu1's d orbitals hold 9.15 electrons, and dxy + dx²−y² − (dxz + dyz)/2 − dz² is −0.78, with z along the axis of Vzz; Cu2's d orbitals hold 9.13 electrons, and dxy + dx²−y² − (dxz + dyz)/2 − dz² is +0.82, with z along the axis of Vzz. These counts move charge from anions to cations, so they compare only between sites with like neighbours, and to about 0.03 electron. A positive imbalance makes Vzz more positive, but uneven p orbitals, which aren't counted, often outweigh it.", "The remaining notes are on the crystal's structure and ground state.", "Another structure of this formula, one from the Materials Project in space group Im-3, lies 18 meV per atom below the crystal.", "The electrons with a U may settle in several states, and this is the lowest that a search found in this cell."]}, "run_times": {"this_property": ["r²SCAN+U single point with electric field gradients (40 atoms, 90 k-points, spin-polarised): 64 s on 16 vCPUs (Intel Xeon).", "r²SCAN+U single point (40 atoms, 90 k-points, spin-polarised): 78 s on 16 vCPUs (Intel Xeon).", "Together these used 38 vCPU-minutes."]}}